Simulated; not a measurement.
{"formula": "BiSbS3", "space_group": "Pnma", "property": "surface energy and band edges", "of": {"face": "(1 0 2)", "termination": "S, with Bi at 0.90 Å beneath it as cut"}, "method": {"name": "r²SCAN+rVV10 on a slab", "program": "dft"}, "notes": ["The slab is bare and stoichiometric. A learned potential (PET-OMat) chose its cut and starting positions, from which r²SCAN+rVV10 relaxed it.", "The values leave out spin–orbit coupling.", "The remaining notes are on the crystal's structure and ground state.", "Without spin–orbit coupling, the gap in r²SCAN+rVV10 of a compound of Pb, Bi or Po can be far wider than the real one, as it is in PbTe and Bi₂Te₃.", "With spin–orbit coupling a gap in r²SCAN+rVV10 is usually too narrow, so it needn't be nearer the real one than the gap without."], "caution": "Some of these results are doubtful; see the notes after them.", "values": {"surface_energy_J_per_m2": null, "ionisation_energy_eV": null, "electron_affinity_eV": null}, "structure": {"cell": {"a": 10.571, "b": 3.935, "c": 12.783}, "sites": [["Bi", "4c", 0.1668, 0.25, 0.0334], ["Sb", "4c", 0.0325, 0.25, 0.6404], ["S", "4c", 0.1383, 0.25, 0.4653], ["S", "4c", 0.3216, 0.25, 0.2059], ["S", "4c", 0.4641, 0.25, 0.6245]], "relaxed_in": "r²SCAN+rVV10", "starting_structure": "a calculated one from the Alexandria database", "slab": {"atoms": 40, "thickness_A": 10.9, "surface_cell": {"a": 3.94, "b": 24.71, "gamma": 90.0}}}, "ground_state": {"method": "r²SCAN+rVV10", "program": "dft", "energy_above_hull_meV_per_atom": 25, "magnetic_order": "none"}, "notes_on_the_results": {"notes": ["More than 3.5 Å below the face, neighbouring atoms move 0.5 Å against each other as the slab relaxes, so it may no longer be a piece of this crystal. So its figures are unreliable, and none is given as a value.", "The cut breaks 2.1 Bi–S (2.94 Å) bonds per nm², besides 6.2 Sb–S (2.99 to 3.09 Å) contacts, for the two new faces together.", "The remaining notes are on the crystal's structure and ground state.", "Another structure of this formula, one from the Materials Project in space group Pnma too but with its atoms arranged differently, lies 23 meV per atom below the crystal."], "on_the_method": {"known_error": "None applies, since it gives no value."}}, "run_times": {"this_property": ["The learned potential PET-OMat, first guess at the structure, which DFT may not use (20 atoms): 9 s on 4 vCPUs (AMD EPYC).", "The learned potential PET-OMat, screening and relaxations of candidate slabs, 3 runs (at most 128 atoms): from 2.0 min (1 face) to 8.2 min (14 faces) on 16 vCPUs (AMD EPYC), summing to 12 min.", "r²SCAN+rVV10 relaxation in a fixed cell, 6 runs (cell with vacuum): from 17 s (20 atoms, 10 k-points, 7 steps) to 5.2 min (100 atoms, 5 k-points, 12 steps) on 16 vCPUs (AMD EPYC), summing to 11 min.", "r²SCAN+rVV10 single point, 5 runs (20 atoms): from 15 s (30 k-points) to 47 s (8 k-points, cell with vacuum) on 4 vCPUs (AMD EPYC), summing to 2.3 min.", "r²SCAN+rVV10 single point, 7 runs (cell with vacuum): from 19 s (40 atoms, 12 k-points) to 1.8 min (100 atoms, 6 k-points) on 16 vCPUs (AMD EPYC), summing to 5.9 min.", "r²SCAN+rVV10 single point with band energies, 2 runs (cell with vacuum): 45 s (40 atoms, 12 k-points, bands at 21 k-points) and 4.7 min (100 atoms, 6 k-points, bands at 15 k-points) on 16 vCPUs (AMD EPYC).", "r²SCAN+rVV10 single point with band energies, 2 runs (20 atoms, bands at 1 k-point): 15 s (12 k-points) and 20 s (32 k-points) on 4 vCPUs (AMD EPYC).", "HSE06 single point with band energies (20 atoms, 32 k-points, bands at 4 k-points): 35 s on 32 vCPUs (AMD EPYC).", "HSE06 single point (20 atoms, 8 k-points, cell with vacuum): 5.2 min on 16 vCPUs (AMD EPYC).", "HSE06 single point (60 atoms, 4 k-points, cell with vacuum): 34 min on 32 vCPUs (AMD EPYC).", "Together these used 29 vCPU-hours.", "These runs were for 4 cuts of its faces together."]}}